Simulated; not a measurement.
{"formula": "NaNbO2F2", "space_group": "P2_1/c", "property": "spin–orbit splittings at the band edges", "method": {"name": "r²SCAN with spin–orbit coupling", "program": "dft", "known_error": "In our tests on 11 semiconductors with no atom heavier than tellurium, r²SCAN's split-off energies were typically 5% under the measured ones (in Carrier and Wei, arXiv:cond-mat/0403409), while its gaps are usually too narrow, and its spin splittings have had only one test against measurement (Sakano et al., arXiv:1205.3005)."}, "notes": ["The bands, and so the gap, were made self-consistent with spin–orbit coupling, with no atom moved.", "The crystal has an inversion, which with time reversal keeps every level twofold, so no band's spins are split.", "Coordinates of k are in the reciprocal axes of the conventional cell.", "The remaining notes are on the crystal's structure and ground state.", "In a wide-gap oxide of Ti, V, Nb, Ta, Mo or W, the gap in r²SCAN is typically 0 to 15% below the measured edge of absorption, by our tests."], "structure": {"cell": {"a": 7.939, "b": 5.383, "c": 7.599, "beta": 101.64}, "sites": [["Na", "4e", 0.1444, 0.2239, 0.3748], ["Nb", "4e", 0.3447, 0.7309, 0.1789], ["O", "4e", 0.3224, 0.648, 0.9435], ["O", "4e", 0.4549, 0.0671, 0.7906], ["F", "4e", 0.1198, 0.5576, 0.1886], ["F", "4e", 0.1903, 0.0267, 0.1176]], "relaxed_in": "r²SCAN", "starting_structure": "a calculated one from the Materials Project"}, "values": {"r²SCAN_gap_without_the_coupling_eV": 3.9, "r²SCAN_gap_with_the_coupling_eV": 3.9, "valence_top_at": "zone-boundary point k = (0.5, 0.5, 0)", "conduction_bottom_at": "zone-boundary point k = (0.5, 0, 0)", "valence_spin_splitting_meV": 0, "valence_spin_splitting_coefficient_α_eV_Å": 0, "conduction_spin_splitting_meV": 0, "conduction_spin_splitting_coefficient_α_eV_Å": 0}, "ground_state": {"method": "r²SCAN", "program": "dft", "energy_above_hull_meV_per_atom": 0, "magnetic_order": "none"}, "notes_on_the_results": {"notes": ["Without the coupling, the conduction edge at the zone-boundary point k = (0.5, 0, 0) has three levels within 202 meV. With it, the second pair of levels there lies 34 meV higher than the first, and the third 206 meV higher. The closest fit to one threefold level has a split-off energy of under 1 meV. That doesn't count as a value, since the fit misses one of the levels by 5.1 meV.", "Without the coupling, the valence edge isn't a threefold level that lies clear of the other bands, so it gets no split-off energy."]}, "run_times": {"this_property": ["r²SCAN+SOC single point with band energies (24 atoms, 32 k-points, with a search for the band edges over many further k-points): 18 s on 16 vCPUs (AMD EPYC)."]}}